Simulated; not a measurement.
{"material": "amorphous Hf₂Y₂O₇ on GaN", "family": "amorphous insulators on GaN and silicon carbide", "design": {"channel": "GaN", "host": "Y", "guest": "Hf", "share": 0.5, "nitrogen": 0}, "what": "one cell of amorphous Hf₂Y₂O₇", "formula": "Hf18Y18O63", "method": "Quenched from the melt with the learned potential PET-MAD, which also gave the vibrations, and relaxed with its cell in r²SCAN (our DFT code). The gap with vibrations is from one snapshot, so its difference from the gap at rest is noisy. A gap is at Γ. It passes over one filled level for every 20 anions, and up to as many empty ones that are spread over fewer than ten atoms. The optical permittivity is from r²SCAN in VASP.", "check_against_measurements": {"summary": "Barriers for holes were compared with 18 photoemission values from three groups, mostly of simple oxides on GaN. A change of insulator within one group's values was 0.63 eV off, against 1.03 eV for predicting no change, but among the metal oxides alone it was hardly better than predicting no change. Barriers for electrons failed the same check (1.6 eV off, no better than no change), and oxynitrides, the interface's own dipole and the other properties are unchecked.", "properties": {"barrier for holes": {"bar": "missed, with an error in a change of 0.63 eV, where 0.5 was allowed and predicting no change gives 1.03", "least_change_taken_as_resolved": "0.65 eV"}}, "failed": {"barrier for electrons": "an error in a change of 1.63 eV, against a bar of 0.50 and 1.60 for predicting no change"}}, "known_limit": "Against 12 measured cases on GaN and SiC, ten of this method's conduction edges were within about 0.8 eV, as often high as low. MgO's was about 3 eV too low, and that of an oxide of Al and Ti 1.5 eV too high. So a change in the barrier for electrons between insulators was no better than predicting none.", "caveats": ["By our own rule, a cell is partly crystallised if its cations' strongest Bragg peak is over half a perfect crystal's. Glassy ones have 0.15 to 0.4 of it, and some lie between.", "The hybrid's gaps of these glasses can miss those of real films by about 2 eV either way. Silica's is 9.9 eV against a measured 8.9 (Afanas'ev and Stesmans, 2000), and MgO's barriers on GaN are 2.3 eV for holes and 0.1 for electrons, against a measured 1.2 and 2.8 (Supardan and colleagues, 2019)."], "quench_ps": 13.8, "partly_crystallised": false, "density_g_cm3": 6.822, "optical_permittivity_zz": 3.797, "gap_ev": {"r2scan": 4.608, "hse06": 5.61, "dielectric_dependent_pbe0": 6.473, "dielectric_dependent_pbe0_with_vibrations": 6.36}, "cations": {"Hf": {"anions_around": 5.833, "median_bond_angstrom": 2.081}, "Y": {"anions_around": 6.667, "median_bond_angstrom": 2.303}}, "largest_force_left_ev_angstrom": 0.04, "structure_from_learned_potential": {"lattice_angstrom": [[11.274, 0.0, 0.0], [0.0, 11.274, 0.0], [0.0, 0.0, 11.274]], "sites_fractional": [["O", 0.9466, 0.5519, 0.0921], ["Y", 0.7272, 0.15, 0.9701], ["O", 0.1866, 0.6866, 0.2566], ["O", 0.3846, 0.1893, 0.2489], ["Y", 0.3738, 0.1456, 0.638], ["Y", 0.9136, 0.2599, 0.3664], ["O", 0.6784, 0.5169, 0.0928], ["Y", 0.6685, 0.4181, 0.4842], ["O", 0.6315, 0.991, 0.9294], ["O", 0.9231, 0.7509, 0.6612], ["Hf", 0.7481, 0.3659, 0.1448], ["O", 0.284, 0.8231, 0.5442], ["O", 0.4186, 0.4544, 0.0878], ["O", 0.4531, 0.8026, 0.9239], ["O", 0.9036, 0.2794, 0.1808], ["Hf", 0.0163, 0.9975, 0.47], ["Hf", 0.5485, 0.8156, 0.2398], ["Hf", 0.7217, 0.169, 0.6393], ["O", 0.6617, 0.9967, 0.6645], ["Hf", 0.2301, 0.2114, 0.8879], ["O", 0.1378, 0.6857, 0.766], ["O", 0.2382, 0.4438, 0.6372], ["Y", 0.7929, 0.8671, 0.9818], ["Hf", 0.1204, 0.3175, 0.5858], ["O", 0.809, 0.1913, 0.7973], ["O", 0.6573, 0.762, 0.0927], ["O", 0.7368, 0.5897, 0.5386], ["O", 0.8777, 0.0719, 0.5997], ["O", 0.8355, 0.3392, 0.9761], ["Y", 0.2195, 0.5195, 0.8382], ["Y", 0.534, 0.6184, 0.0156], ["O", 0.0727, 0.8328, 0.4352], ["Hf", 0.1071, 0.5499, 0.3693], ["O", 0.5296, 0.5285, 0.8406], ["O", 0.7181, 0.7588, 0.3256], ["O", 0.8484, 0.8925, 0.4706], ["O", 0.1839, 0.1787, 0.7129], ["O", 0.7145, 0.3658, 0.688], ["O", 0.0251, 0.4836, 0.8463], ["Y", 0.0264, 0.0576, 0.1224], ["Y", 0.6422, 0.6201, 0.7016], ["Hf", 0.2286, 0.1809, 0.3318], ["Hf", 0.3761, 0.4295, 0.5017], ["O", 0.8383, 0.0311, 0.0786], ["O", 0.3424, 0.1165, 0.9833], ["O", 0.7332, 0.2252, 0.4654], ["Y", 0.4494, 0.2679, 0.0757], ["O", 0.7694, 0.4253, 0.3112], ["Hf", 0.8041, 0.9202, 0.2903], ["Y", 0.3308, 0.923, 0.0249], ["O", 0.7133, 0.7959, 0.7957], ["O", 0.64, 0.9814, 0.274], ["O", 0.8837, 0.9612, 0.8223], ["O", 0.629, 0.2349, 0.1599], ["O", 0.505, 0.3451, 0.4092], ["O", 0.1838, 0.0165, 0.3565], ["O", 0.4471, 0.0505, 0.4799], ["Y", 0.9967, 0.1039, 0.7585], ["Hf", 0.5345, 0.3598, 0.7768], ["O", 0.8079, 0.5542, 0.7979], ["O", 0.2847, 0.2684, 0.4908], ["O", 0.5821, 0.2804, 0.9261], ["Hf", 0.1252, 0.7774, 0.6078], ["O", 0.4042, 0.9144, 0.1939], ["O", 0.1566, 0.4541, 0.2162], ["O", 0.2036, 0.3634, 0.9621], ["O", 0.9533, 0.6154, 0.3177], ["Hf", 0.448, 0.8818, 0.5511], ["Y", 0.0622, 0.7173, 0.1026], ["O", 0.0685, 0.9484, 0.6407], ["O", 0.2256, 0.6144, 0.0215], ["O", 0.548, 0.2176, 0.6559], ["O", 0.0703, 0.1757, 0.4733], ["O", 0.442, 0.6757, 0.182], ["Y", 0.8789, 0.6947, 0.4721], ["O", 0.0749, 0.6247, 0.5287], ["Hf", 0.5511, 0.8926, 0.8067], ["O", 0.5098, 0.479, 0.609], ["Y", 0.2649, 0.8435, 0.3321], ["O", 0.9271, 0.055, 0.3161], ["O", 0.3038, 0.5289, 0.3802], ["O", 0.0733, 0.1403, 0.9406], ["O", 0.1516, 0.9027, 0.0966], ["O", 0.8946, 0.82, 0.1712], ["Y", 0.7987, 0.6351, 0.1909], ["Hf", 0.8598, 0.3812, 0.8053], ["Y", 0.038, 0.3856, 0.0765], ["Hf", 0.9588, 0.6502, 0.8097], ["O", 0.1236, 0.2093, 0.1997], ["Hf", 0.8184, 0.9051, 0.6738], ["O", 0.9806, 0.3046, 0.6927], ["O", 0.4152, 0.975, 0.7172], ["O", 0.5326, 0.7743, 0.6584], ["O", 0.3695, 0.2976, 0.7936], ["O", 0.463, 0.8026, 0.3951], ["Hf", 0.3027, 0.5557, 0.1752], ["O", 0.9482, 0.7523, 0.9441], ["Y", 0.5513, 0.1562, 0.3461], ["O", 0.0415, 0.3965, 0.4427]]}, "structure_after_r2scan": {"lattice_angstrom": [[11.154, 0.059, 0.253], [0.059, 11.526, 0.242], [0.253, 0.242, 11.033]], "sites_fractional": [["O", 0.9563, 0.5745, 0.0469], ["Y", 0.7164, 0.1498, 0.9836], ["O", 0.1885, 0.6865, 0.2548], ["O", 0.3779, 0.1888, 0.2425], ["Y", 0.3807, 0.1415, 0.6398], ["Y", 0.9285, 0.2456, 0.3668], ["O", 0.6983, 0.5321, 0.0545], ["Y", 0.6695, 0.4238, 0.4769], ["O", 0.6261, 0.9928, 0.9378], ["O", 0.9171, 0.7393, 0.6675], ["Hf", 0.7259, 0.3826, 0.1411], ["O", 0.2714, 0.816, 0.5611], ["O", 0.4361, 0.4625, 0.0917], ["O", 0.4613, 0.8024, 0.9243], ["O", 0.8864, 0.338, 0.2056], ["Hf", 0.0174, 0.9894, 0.4685], ["Hf", 0.5479, 0.815, 0.2434], ["Hf", 0.7277, 0.1702, 0.6407], ["O", 0.6733, 0.0006, 0.6701], ["Hf", 0.2258, 0.2148, 0.8916], ["O", 0.1308, 0.6556, 0.771], ["O", 0.2359, 0.4365, 0.6283], ["Y", 0.7998, 0.8725, 0.9863], ["Hf", 0.1264, 0.3116, 0.584], ["O", 0.8061, 0.1903, 0.8022], ["O", 0.6606, 0.7647, 0.0947], ["O", 0.7435, 0.586, 0.5367], ["O", 0.8841, 0.0778, 0.5951], ["O", 0.8296, 0.3283, 0.9847], ["Y", 0.2385, 0.5045, 0.8396], ["Y", 0.5381, 0.6295, 0.0079], ["O", 0.0702, 0.8264, 0.4378], ["Hf", 0.1033, 0.542, 0.3643], ["O", 0.5254, 0.5312, 0.8325], ["O", 0.7207, 0.7652, 0.3257], ["O", 0.847, 0.8945, 0.4738], ["O", 0.1891, 0.1748, 0.7156], ["O", 0.7157, 0.3671, 0.6895], ["O", 0.0352, 0.4503, 0.8624], ["Y", 0.0315, 0.0491, 0.1256], ["Y", 0.6579, 0.6267, 0.7039], ["Hf", 0.2215, 0.1711, 0.3344], ["Hf", 0.3779, 0.4213, 0.4927], ["O", 0.8329, 0.0318, 0.0985], ["O", 0.3392, 0.119, 0.9786], ["O", 0.7463, 0.2393, 0.4637], ["Y", 0.4328, 0.2799, 0.0669], ["O", 0.7147, 0.4789, 0.2889], ["Hf", 0.8011, 0.9266, 0.2867], ["Y", 0.3435, 0.928, 0.0195], ["O", 0.7195, 0.7967, 0.8056], ["O", 0.6327, 0.9814, 0.2761], ["O", 0.8779, 0.9721, 0.8299], ["O", 0.6195, 0.2399, 0.1578], ["O", 0.5098, 0.3353, 0.405], ["O", 0.1782, 0.0074, 0.3404], ["O", 0.4363, 0.0425, 0.4806], ["Y", 0.997, 0.1035, 0.759], ["Hf", 0.5349, 0.367, 0.7688], ["O", 0.8166, 0.5438, 0.8033], ["O", 0.2894, 0.2613, 0.4859], ["O", 0.5763, 0.2816, 0.922], ["Hf", 0.1055, 0.7577, 0.6189], ["O", 0.4039, 0.9125, 0.1953], ["O", 0.1523, 0.4627, 0.2044], ["O", 0.2239, 0.3539, 0.9868], ["O", 0.9525, 0.6101, 0.3047], ["Hf", 0.4353, 0.8758, 0.5605], ["Y", 0.07, 0.7296, 0.0985], ["O", 0.0445, 0.9316, 0.6472], ["O", 0.2385, 0.6145, 0.0104], ["O", 0.55, 0.219, 0.6564], ["O", 0.0833, 0.1619, 0.4796], ["O", 0.4442, 0.6789, 0.1833], ["Y", 0.8799, 0.6993, 0.4658], ["O", 0.07, 0.6183, 0.5223], ["Hf", 0.5643, 0.8986, 0.8055], ["O", 0.5072, 0.4755, 0.5979], ["Y", 0.2629, 0.8329, 0.3392], ["O", 0.927, 0.055, 0.3175], ["O", 0.3021, 0.5184, 0.3691], ["O", 0.0641, 0.1502, 0.9471], ["O", 0.158, 0.9055, 0.0838], ["O", 0.9045, 0.8268, 0.1729], ["Y", 0.794, 0.6366, 0.1872], ["Hf", 0.8592, 0.3714, 0.808], ["Y", 0.0343, 0.3915, 0.073], ["Hf", 0.9627, 0.6227, 0.8567], ["O", 0.1006, 0.2108, 0.2152], ["Hf", 0.8346, 0.9028, 0.6795], ["O", 0.9803, 0.2977, 0.6911], ["O", 0.4146, 0.9718, 0.7246], ["O", 0.5467, 0.7819, 0.6567], ["O", 0.3621, 0.3158, 0.7943], ["O", 0.456, 0.7971, 0.403], ["Hf", 0.3074, 0.5594, 0.1705], ["O", 0.9614, 0.7727, 0.9344], ["Y", 0.5434, 0.1555, 0.3382], ["O", 0.045, 0.3851, 0.4393]]}, "run_times": ["r²SCAN and HSE06 on the channel's crystal in our DFT code (4 atoms): 11 s on 16 vCPUs (Intel Xeon).", "melt, quench and vibrations of the glass with PET-MAD, 6 runs (99 atoms): 831 to 927 s each on 4 vCPUs (Intel Xeon).", "r²SCAN relaxation of the glass in our DFT code, 6 runs (99 atoms): 112 to 301 s each on 16 vCPUs (AMD EPYC, Intel Xeon).", "levels of the glass in our DFT code, once with HSE06 and twice with dielectric-dependent PBE0, 6 runs (99 atoms): 342 to 863 s each on 16 vCPUs (AMD EPYC, Intel Xeon).", "melt and quench of the insulator on the channel with PET-MAD, 10 runs (276 atoms): 702 to 2,111 s each on 16 vCPUs (AMD EPYC, Intel Xeon).", "r²SCAN relaxation of the stack in our DFT code, 10 runs (366 atoms): 474 to 1,576 s each on 16 vCPUs (AMD EPYC, Intel Xeon)."]}